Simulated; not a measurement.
{"formula": "NbVFe", "space_group": "Amm2", "property": "relaxed structure and formation energy", "method": {"name": "r²SCAN", "program": "dft", "known_error": "On magnetic metals in our tests, it missed measured formation enthalpies by 0.08 eV per atom and volumes by 2% on average. Its competing phases and elements may have used any of our builds. Put on one zero, their energies agreed within 0.13 meV per atom in nine of ten, but about one magnetic run in fifty ended in another state."}, "notes": ["A learned potential took the relaxation's first steps, and DFT finished it. No distortion of lower symmetry was looked for, except any that an order of spins or orbitals brings, so the crystal may be unstable against one.", "The hull is built from a list of measured and predicted phases of these elements, in the same method. Most of those were relaxed by a learned potential and then loosely by DFT, which in a few left the potential's cell as it was.", "In our tests the cohesive energies of 22 transition metals missed by 0.4 eV per atom on average, and a compound carries its elements' errors in proportion.", "The states at the Fermi level are averaged over about 0.1 eV.", "A label such as Nb1 counts that element's sites, in the structure's order.", "The formation energy is relative to bcc Nb, bcc V and ferromagnetic bcc Fe.", "r²SCAN puts the magnetic metals Cr, Fe and Co too low in energy beside many of their compounds, so one that has been made can seem unstable, most of all where that element is among its competing phases. In our tests, the formation energies of CoSb, Co₂P, Zr₂Co, HfCo₂, FeGe, FeSi and Cr₃Si lay about 0.1 to 0.2 eV per atom above measured ones, but those of Pt's alloys with Cr or Fe (CrPt₃, FePt, FePt₃ and Fe₃Pt) lay about as far below.", "r²SCAN can give a metal moments that are too large, or that the real one lacks, and can choose the wrong order."], "structure": {"cell": {"a": 8.091, "b": 4.969, "c": 8.565}, "sites": [["Nb", "4c", 0.1924, 0, 0], ["Nb", "4c", 0.3112, 0, 0.3326], ["V", "2a", 0, 0, 0.4945], ["V", "2b", 0.5, 0, 0.8274], ["V", "4d", 0, 0.2486, 0.2482], ["Fe", "4c", 0.253, 0, 0.6615], ["Fe", "4e", 0.5, 0.2455, 0.0753]], "relaxed_in": "r²SCAN", "before_relaxation": {"source": "a guess, made by putting other elements into another crystal's structure, and relaxing or resizing it with learned potentials", "space_group": "Amm2", "cell": {"a": 8.124, "b": 4.981, "c": 8.585}, "sites": [["Nb", "4c", 0.1917, 0, 0], ["Nb", "4c", 0.3099, 0, 0.3334], ["V", "2a", 0, 0, 0.4954], ["V", "2b", 0.5, 0, 0.8276], ["V", "4d", 0, 0.2488, 0.2493], ["Fe", "4c", 0.2543, 0, 0.6634], ["Fe", "4e", 0.5, 0.2448, 0.0774]]}}, "values": {"formation_energy_eV_per_atom": -0.074, "energy_above_hull_meV_per_atom": 6, "cohesive_energy_eV_per_atom": 5.33, "band_gap_eV": 0.0, "states_at_fermi_level_per_eV_per_atom": 0.66, "unenhanced_sommerfeld_coefficient_mJ_per_K2_per_mol_of_atoms": 1.55, "density_g_per_cm3": 7.7, "volume_Å3_per_atom": 14.35, "magnetic_order": "antiferromagnetic", "kind_of_order_is_decided_in_this_method": true, "net_moment_μB_per_formula_unit": 0.0, "dimensions_of_bonding": 3, "is_polar": true, "nearest_neighbours_Å": {"Fe–Fe": 2.44, "V–V": 2.44, "V–Fe": 2.45, "Nb–Fe": 2.85}, "neighbours": {"Nb1": "5 Fe (2 at 2.85, 2 at 2.89 and 1 at 2.94 Å), 7 V at 2.89 to 2.94 Å and 4 Nb (1 at 3.01, 2 at 3.03 and 1 at 3.11 Å)", "Nb2": "7 Fe at 2.86 to 2.95 Å, 5 V (1 at 2.87, 2 at 2.90 and 2 at 2.92 Å) and 4 Nb (1 at 3.01, 2 at 3.03 and 1 at 3.06 Å)", "V1 and V3": "4 V at 2.44 to 2.51 Å, 2 Fe at 2.50 to 2.51 Å and 6 Nb at 2.87 to 2.94 Å [icosahedron]", "V2": "6 Fe (4 at 2.45 and 2 at 2.50 Å) and 6 Nb (2 at 2.89 and 4 at 2.92 Å) [icosahedron]", "Fe1": "4 V (1 at 2.45, 1 at 2.50 and 2 at 2.51 Å), 2 Fe at 2.48 Å and 6 Nb at 2.86 to 2.94 Å [icosahedron]", "Fe2": "4 Fe (1 at 2.44, 2 at 2.48 and 1 at 2.53 Å), 2 V at 2.45 and 2.50 Å and 6 Nb (2 at 2.85, 2 at 2.87 and 2 at 2.95 Å) [icosahedron]"}, "lowest_mixture_of_other_formulas": [{"formula": "VFe2", "space_group": "I4/mmm", "share_of_atoms": 0.4, "formation_energy_eV_per_atom": -0.127, "structure_is_by_analogy": true}, {"formula": "Nb2V3Fe", "space_group": "R-3m", "share_of_atoms": 0.4, "formation_energy_eV_per_atom": -0.073, "structure_is_from": "Alexandria"}, {"formula": "Nb", "share_of_atoms": 0.2}], "energy_above_that_mixture_meV_per_atom": 6}, "notes_on_the_results": {"notes": ["Another structure of this formula, one from Alexandria in space group Imma, lies 12 meV per atom above the crystal.", "The relaxed crystal is itself among the listed phases, one built by analogy with a form of NbVNi."]}, "run_times": {"relaxation_and_ground_state": ["The learned potential PET-OMat, first guess at the structure, which DFT may not use (12 atoms): 9 s on 4 vCPUs (AMD EPYC).", "r²SCAN single point, 2 runs (12 atoms, spin-polarised): 90 s (75 k-points) and 3.8 min (180 k-points, light settings) on 4 vCPUs (Intel Xeon).", "r²SCAN relaxation, 4 runs (spin-polarised): from 49 s (24 atoms, 128 k-points, 4 steps) to 2.6 min (24 atoms, 135 k-points, 8 steps) on 16 vCPUs, summing to 6.4 min.", "r²SCAN single point, 9 runs (12 atoms, light settings): from 37 s (180 k-points) to 87 s (180 k-points, spin-polarised) on 4 vCPUs (Intel Xeon), summing to 9.0 min.", "r²SCAN single point, 22 runs (spin-polarised): from 20 s (12 atoms, 180 k-points, light settings) to 1.8 min (24 atoms, 240 k-points) on 16 vCPUs, summing to 16 min.", "r²SCAN single point with band energies (24 atoms, 240 k-points, bands at 138 k-points, spin-polarised): 2.4 min on 16 vCPUs (AMD EPYC).", "Together these used 7.7 vCPU-hours."]}}